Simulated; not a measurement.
{"material": "amorphous SiO₂/largely crystalline HfO₂ with an oxide layer of 50% Dy and 50% Ta", "family": "dipole layers between amorphous silica and largely crystalline hafnia", "design": {"dopant": "Ta", "codopant": "Dy", "share": 50}, "added_cations_1e14_per_cm2": {"Dy": 3.63, "Ta": 3.63}, "method": "Learned potentials made this structure. NEP89 quenched the two films, and PET-MAD relaxed them, and then, with every mass set to 25 u, melted the middle of the stack at 5000 K, held it at 3200 K for 4.5 ps, cooled it to 1400 K in 9 ps and then to 100 K, and relaxed it. r²SCAN in our DFT code at 500 eV (PAW, Γ point, dipole correction) then relaxed it for up to 12 steps, towards 0.12 eV/Å. Atoms tagged 0 stayed where the potentials put them, and those tagged 2 moved as one body. The undoped stacks' and crystalline oxides' values were calculated beforehand in our DFT code, with the same PAW files. A threshold shift is the vacuum step of a blank, which is the same stack with a layer of HfO₂, less this stack's. The learned potential is poor for open 4f shells, so it melted Y in place of Dy, and only the DFT relaxation tells the two apart. There Dy is trivalent, with its 4f electrons held in the core, so their levels are left out of the gap.", "check_against_measurements": "This method missed its check: for six elements, differences between mean shifts were 0.32 V off, where 0.25 was allowed and predicting no change gives 0.44. That supports a large change's direction, and not its size. The other quantities are unchecked. Measured with Dy alone, in other stacks: about −0.25 V from a 1 nm cap, of which an unknown share reached the interface (Van Elshocht et al., Journal of Vacuum Science and Technology B 27, 209, 2009).", "limits": "There is no silicon channel, gate metal or fixed charge, and the layer was put at the interface by hand. The potentials have no explicit long-range electrostatics. PET-MAD's energies favour large dipoles more than r²SCAN's do, so it probably exaggerates differences between layers. The slab's free faces can set its gap. The melt's height is fixed by an assumed volume for each oxide, which the added thickness mostly repeats.", "note": "This is one small glass. Its step scatters from glass to glass by 0.6 to 1.2 V, depending on the layer, so only the mean of many is a prediction. A state's shares are as our DFT code divides it among the atoms, and another division would give other shares.", "caution": "Some of these results are doubtful; see the notes after them.", "zero_of_the_shifts": "The blank only adds HfO₂ to HfO₂, which should shift nothing, yet its vacuum step lies 0.26 ± 0.05 V from that of the stack with no layer, for an unknown cause. So the zero of these shifts is unsure by about that much, and those from the blank were mostly more negative than the measured ones. This layer's mean shift is negative from the blank and positive from the stack with no layer, so the calculation doesn't show which way it moves a threshold.", "threshold_shift_of_all_cells_V": {"mean": -0.116, "standard_error": 0.074, "cells": 128, "mean_from_the_stack_with_no_layer": 0.149}, "r2SCAN": {"vacuum_step_hafnia_less_silica_eV": -1.112, "slab_gap_eV": 4.478, "highest_filled_state_shares": {"Si": 0.0, "O": 0.96, "Hf": 0.01, "Ta": 0.01, "Dy": 0.01}, "lowest_empty_state_shares": {"Si": 0.0, "O": 0.4, "Hf": 0.6, "Ta": 0.0, "Dy": 0.0}, "threshold_shift_V": -0.8, "largest_force_left_eV_per_angstrom": 0.115, "dopants": {"Dy": {"effective_coordination_number": 5.08, "oxygen_bond_angstrom": 2.251, "share_of_its_oxygens_on_Si": 0.3, "share_of_its_oxygens_on_Hf": 0.3}, "Ta": {"effective_coordination_number": 4.41, "oxygen_bond_angstrom": 1.914, "share_of_its_oxygens_on_Si": 0.33, "share_of_its_oxygens_on_Hf": 0.29}}, "Si_O_Si_bridges": 44, "oxygens_on_one_Si": 8, "O_O_bonds": 0}, "structure_from_the_learned_potentials": {"cell_angstrom": [10.5, 10.5, 30.0], "elements": "Si Si O O O O Si Si O Si Si Si O O Si O O O O O Si Si Si O Si Si O O Si Si O Si O O O O O Si Si O O O O O O O O O O O Si O Si O O O Si O O O Si O O O O O O O O Si Si O O O O O O O O Hf Hf O Hf Hf O O Hf O O Hf Hf O O O Hf O O O O O O O Hf O O Hf Hf Hf Hf O O Hf Hf O O O Hf Hf O O O O O O Hf O O Hf Hf O O O O Hf O O Hf O O O Hf O Hf O O Ta O O O Dy Ta O O O O O O O O Ta O O Dy Ta Dy O O Dy", "tags": "010100010111011111010101011000001110111100011011101101011010000110011010122222112222222112211212121211111112222112212221112122121212211111221111111111111111111111111111", "positions_angstrom": [[0.085, 1.847, 6.507], [0.943, 8.055, 9.516], [5.733, 1.923, 9.17], [2.644, 4.025, 12.237], [9.48, 2.924, 5.876], [9.494, 8.159, 6.447], [8.336, 3.964, 6.503], [0.115, 9.395, 12.272], [6.788, 7.422, 6.217], [3.446, 2.798, 11.592], [7.002, 1.769, 10.19], [2.781, 0.033, 12.392], [6.843, 3.628, 5.928], [3.109, 6.643, 12.03], [4.179, 7.78, 11.539], [0.395, 2.919, 13.986], [5.576, 7.581, 12.338], [9.407, 10.388, 11.771], [8.656, 5.58, 6.398], [7.272, 9.461, 13.118], [0.212, 9.227, 6.798], [10.34, 4.371, 13.746], [4.4, 2.756, 8.774], [9.194, 4.463, 12.613], [8.275, 7.118, 6.879], [8.651, 7.084, 9.979], [0.927, 8.786, 10.976], [4.267, 8.167, 5.436], [3.259, 9.254, 6.186], [3.869, 7.798, 8.554], [1.657, 8.867, 6.075], [5.261, 3.991, 6.189], [4.494, 9.471, 17.045], [8.101, 5.708, 10.63], [9.925, 8.446, 13.373], [4.216, 2.88, 5.564], [3.536, 9.262, 11.764], [4.584, 1.808, 13.98], [6.258, 8.248, 13.64], [3.723, 3.318, 10.097], [1.594, 2.156, 5.958], [10.28, 0.24, 6.311], [2.362, 7.375, 8.982], [4.64, 7.772, 9.978], [1.321, 10.218, 13.002], [8.092, 7.309, 8.499], [8.38, 1.485, 9.39], [2.668, 1.362, 11.48], [7.316, 3.158, 11.05], [3.715, 9.208, 7.756], [8.558, 4.24, 11.161], [8.114, 8.376, 10.82], [5.203, 6.975, 6.115], [7.312, 7.451, 14.573], [8.313, 3.641, 8.083], [6.856, 0.38, 11.039], [7.904, 9.782, 11.624], [0.012, 2.103, 8.108], [10.271, 6.946, 9.751], [4.516, 6.73, 7.554], [3.172, 1.799, 6.235], [5.078, 5.465, 5.489], [3.427, 1.845, 7.846], [1.083, 5.532, 13.583], [9.767, 3.627, 10.239], [3.462, 0.288, 5.678], [4.916, 3.97, 7.801], [2.256, 0.369, 16.02], [4.781, 2.395, 12.449], [9.313, 2.744, 8.977], [2.685, 5.422, 13.052], [0.502, 9.185, 8.416], [8.171, 0.786, 18.803], [4.368, 4.347, 22.752], [1.891, 2.591, 24.509], [4.7, 6.096, 24.563], [9.95, 2.589, 24.564], [1.892, 6.094, 24.51], [0.24, 0.705, 18.834], [9.385, 6.376, 19.05], [3.258, 9.593, 23.036], [7.14, 9.595, 24.508], [5.845, 7.842, 24.138], [0.594, 4.338, 24.139], [4.368, 0.844, 22.752], [1.84, 7.844, 22.551], [0.593, 7.84, 24.138], [3.011, 7.832, 18.949], [7.393, 9.498, 16.271], [0.596, 0.839, 24.139], [8.508, 9.592, 23.036], [8.496, 4.258, 18.94], [8.168, 8.05, 18.949], [9.62, 0.841, 22.751], [4.308, 2.622, 19.132], [7.09, 7.84, 22.551], [3.057, 0.833, 18.976], [1.891, 9.592, 24.509], [0.473, 9.606, 20.781], [7.142, 6.095, 24.511], [4.418, 2.884, 17.121], [2.972, 9.584, 20.857], [6.922, 4.34, 20.42], [5.534, 7.785, 18.784], [2.994, 2.59, 20.897], [1.624, 7.831, 20.4], [1.742, 4.385, 20.491], [3.257, 6.096, 23.037], [5.843, 0.842, 24.139], [4.7, 9.592, 24.563], [7.138, 2.592, 24.508], [4.229, 9.586, 19.131], [9.546, 9.61, 19.35], [9.951, 6.09, 24.561], [1.84, 4.343, 22.553], [7.432, 3.139, 16.454], [8.507, 2.59, 23.037], [8.508, 6.09, 23.036], [4.698, 2.596, 24.564], [8.24, 9.665, 20.927], [2.992, 4.37, 18.957], [0.194, 7.988, 18.887], [9.618, 4.338, 22.752], [8.263, 2.517, 20.854], [3.258, 2.595, 23.036], [7.09, 0.842, 22.552], [0.527, 2.754, 20.313], [5.843, 4.344, 24.14], [9.486, 2.376, 19.095], [7.088, 4.344, 22.553], [8.231, 6.125, 20.828], [1.84, 0.845, 22.551], [9.619, 7.841, 22.749], [6.804, 7.845, 20.452], [7.69, 6.002, 17.208], [2.996, 6.113, 20.898], [6.83, 0.852, 20.428], [2.352, 8.075, 15.508], [4.369, 7.844, 22.75], [9.95, 9.59, 24.563], [1.661, 0.839, 20.4], [0.467, 5.96, 20.344], [4.323, 6.046, 19.132], [5.687, 9.603, 20.588], [5.554, 4.35, 18.976], [8.846, 9.016, 15.028], [5.565, 0.878, 18.729], [4.502, 5.878, 16.971], [3.67, 0.369, 13.745], [0.875, 6.451, 15.879], [3.408, 9.54, 15.516], [9.604, 4.978, 15.096], [1.955, 4.466, 16.316], [5.819, 1.286, 14.792], [3.61, 2.85, 14.69], [5.053, 8.645, 14.641], [9.95, 2.865, 17.203], [10.312, 5.51, 17.551], [5.72, 6.113, 20.678], [3.718, 4.314, 16.032], [3.649, 5.444, 14.332], [9.837, 8.0, 16.135], [6.631, 1.088, 16.734], [8.669, 4.461, 16.764], [6.181, 7.591, 16.626], [9.562, 0.215, 15.197], [5.744, 2.563, 20.661], [0.58, 1.679, 15.694]]}, "structure_after_r2SCAN": {"cell_angstrom": [10.5, 10.5, 30.0], "elements": "Si Si O O O O Si Si O Si Si Si O O Si O O O O O Si Si Si O Si Si O O Si Si O Si O O O O O Si Si O O O O O O O O O O O Si O Si O O O Si O O O Si O O O O O O O O Si Si O O O O O O O O Hf Hf O Hf Hf O O Hf O O Hf Hf O O O Hf O O O O O O O Hf O O Hf Hf Hf Hf O O Hf Hf O O O Hf Hf O O O O O O Hf O O Hf Hf O O O O Hf O O Hf O O O Hf O Hf O O Ta O O O Dy Ta O O O O O O O O Ta O O Dy Ta Dy O O Dy", "tags": "010100010111011111010101011000001110111100011011101101011010000110011010122222112222222112211212121211111112222112212221112122121212211111221111111111111111111111111111", "positions_angstrom": [[0.085, 1.847, 6.507], [0.963, 8.072, 9.519], [5.733, 1.923, 9.17], [2.886, 4.123, 12.309], [9.48, 2.924, 5.876], [9.494, 8.159, 6.447], [8.336, 3.964, 6.503], [0.209, 9.449, 12.249], [6.788, 7.422, 6.217], [3.572, 2.858, 11.617], [7.009, 1.791, 10.19], [2.87, 0.127, 12.443], [6.843, 3.628, 5.928], [3.19, 6.753, 12.087], [4.25, 7.879, 11.557], [0.561, 2.961, 13.941], [5.665, 7.687, 12.327], [9.501, 10.439, 11.735], [8.656, 5.58, 6.398], [7.395, 9.542, 13.115], [0.212, 9.227, 6.798], [10.435, 4.392, 13.722], [4.4, 2.756, 8.774], [9.251, 4.444, 12.622], [8.275, 7.118, 6.879], [8.671, 7.111, 9.981], [1.013, 8.824, 10.964], [4.267, 8.167, 5.436], [3.259, 9.254, 6.186], [3.869, 7.798, 8.554], [1.657, 8.867, 6.075], [5.261, 3.991, 6.189], [4.72, 9.584, 17.083], [8.143, 5.737, 10.659], [10.019, 8.482, 13.329], [4.216, 2.88, 5.564], [3.64, 9.372, 11.798], [4.795, 1.864, 13.962], [6.368, 8.349, 13.624], [3.75, 3.348, 10.097], [1.594, 2.156, 5.958], [10.28, 0.24, 6.311], [2.362, 7.375, 8.982], [4.639, 7.825, 9.978], [1.408, 10.262, 13.01], [8.092, 7.309, 8.499], [8.38, 1.49, 9.38], [2.726, 1.462, 11.549], [7.346, 3.184, 11.037], [3.715, 9.208, 7.756], [8.597, 4.259, 11.166], [8.166, 8.425, 10.805], [5.203, 6.975, 6.115], [7.417, 7.514, 14.53], [8.313, 3.641, 8.083], [6.904, 0.406, 11.046], [7.993, 9.836, 11.607], [0.012, 2.103, 8.108], [10.288, 6.974, 9.767], [4.516, 6.73, 7.554], [3.172, 1.799, 6.235], [5.078, 5.465, 5.489], [3.427, 1.845, 7.846], [1.142, 5.579, 13.518], [9.785, 3.641, 10.224], [3.462, 0.288, 5.678], [4.916, 3.97, 7.801], [2.452, 0.523, 16.074], [4.933, 2.385, 12.401], [9.313, 2.744, 8.977], [2.773, 5.523, 13.096], [0.502, 9.185, 8.416], [8.544, 0.826, 18.85], [4.762, 4.42, 22.804], [2.285, 2.664, 24.562], [5.094, 6.169, 24.616], [10.344, 2.662, 24.617], [2.286, 6.167, 24.563], [0.599, 0.775, 18.903], [9.839, 6.419, 19.176], [3.651, 9.666, 23.089], [7.534, 9.668, 24.561], [6.239, 7.915, 24.191], [0.988, 4.412, 24.192], [4.762, 0.917, 22.805], [2.234, 7.917, 22.604], [0.987, 7.913, 24.19], [3.404, 7.907, 19.017], [7.587, 9.488, 16.298], [0.99, 0.912, 24.192], [8.902, 9.665, 23.089], [8.796, 4.359, 18.954], [8.592, 8.046, 19.013], [10.014, 0.914, 22.804], [4.679, 2.691, 19.174], [7.484, 7.913, 22.604], [3.417, 0.903, 19.044], [2.285, 9.664, 24.562], [0.862, 9.681, 20.836], [7.536, 6.168, 24.564], [4.689, 2.94, 17.156], [3.362, 9.656, 20.91], [7.287, 4.404, 20.473], [5.914, 7.858, 18.804], [3.381, 2.669, 20.948], [2.034, 7.921, 20.463], [2.148, 4.429, 20.556], [3.651, 6.169, 23.089], [6.237, 0.915, 24.192], [5.093, 9.665, 24.616], [7.532, 2.664, 24.561], [4.607, 9.66, 19.188], [9.934, 9.662, 19.406], [10.345, 6.163, 24.614], [2.234, 4.416, 22.606], [7.722, 3.096, 16.487], [8.901, 2.662, 23.09], [8.902, 6.164, 23.089], [5.091, 2.669, 24.617], [8.631, 9.723, 20.972], [3.355, 4.443, 18.999], [0.611, 8.047, 18.956], [10.012, 4.411, 22.805], [8.65, 2.598, 20.887], [3.652, 2.668, 23.089], [7.484, 0.915, 22.605], [0.909, 2.849, 20.302], [6.236, 4.417, 24.193], [9.841, 2.438, 19.105], [7.482, 4.417, 22.606], [8.624, 6.17, 20.901], [2.234, 0.918, 22.604], [10.013, 7.914, 22.802], [7.198, 7.907, 20.483], [7.73, 5.987, 17.006], [3.402, 6.179, 20.949], [7.219, 0.917, 20.469], [2.506, 8.216, 15.631], [4.763, 7.917, 22.802], [10.344, 9.663, 24.616], [2.022, 0.926, 20.448], [0.888, 6.015, 20.418], [4.69, 6.119, 19.198], [6.084, 9.667, 20.625], [5.911, 4.418, 19.025], [9.015, 9.012, 15.026], [5.926, 0.947, 18.77], [4.699, 5.94, 17.019], [3.755, 0.503, 13.791], [1.132, 6.44, 15.82], [3.579, 9.662, 15.588], [9.774, 4.985, 15.106], [2.143, 4.418, 16.41], [5.993, 1.263, 14.778], [3.996, 3.045, 14.673], [5.174, 8.754, 14.639], [10.222, 2.92, 17.224], [10.489, 5.63, 17.512], [6.112, 6.189, 20.719], [3.913, 4.366, 16.12], [3.572, 5.635, 14.482], [10.062, 7.986, 16.062], [6.874, 1.085, 16.715], [8.84, 4.534, 16.796], [6.304, 7.627, 16.577], [9.708, 0.227, 15.204], [6.124, 2.622, 20.702], [0.706, 1.73, 15.67]]}, "notes_on_the_results": {"known_limit": "Where our DFT code holds a lanthanide's 4f shell in the core, it uses pslibrary's PAW files with an added f projector. That projector was set by agreement with VASP, so a repeat in VASP isn't wholly independent. "}, "run_times": ["melt and quench of 2 cells with the learned potential PET-MAD, 64 runs (168 atoms): 2,017 to 6,355 s each on 4 vCPUs (AMD EPYC, Intel Xeon).", "r²SCAN relaxation in our DFT code, 128 runs (168 atoms): 111 to 1,017 s each on 16 vCPUs (AMD EPYC, Intel Xeon).", "HSE06 single point in our DFT code, 4 runs (168 atoms): 610 to 1,222 s each on 16 vCPUs (AMD EPYC, Intel Xeon)."]}